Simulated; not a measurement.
{"material": "amorphous Zr₀.₈Ca₀.₂O₁.₈ on 4H-SiC", "family": "amorphous insulators on GaN and silicon carbide", "design": {"channel": "4H-SiC", "host": "Zr", "guest": "Ca", "share": 0.2, "nitrogen": 0}, "what": "one periodic stack of amorphous Zr₀.₈Ca₀.₂O₁.₈ and 4H-SiC(0001), with two interfaces", "formula": "Ca7Zr28C120H24O75Si120", "method": "Quenched from the melt with the learned potential PET-MAD, and partly relaxed in r²SCAN with the channel's inner planes held. The barriers use this stack's line-up, HSE06 edges for the channel, and dielectric-dependent PBE0 edges for the vibrating glass. The channel is two mirrored halves, whose backs are capped with hydrogen and face each other across a gap.", "check_against_measurements": {"summary": "Barriers for holes were compared with 18 photoemission values from three groups, mostly of simple oxides on GaN. A change of insulator within one group's values was 0.63 eV off, against 1.03 eV for predicting no change, but among the metal oxides alone it was hardly better than predicting no change. Barriers for electrons failed the same check (1.6 eV off, no better than no change), and oxynitrides, the interface's own dipole and the other properties are unchecked.", "properties": {"barrier for holes": {"bar": "missed, with an error in a change of 0.63 eV, where 0.5 was allowed and predicting no change gives 1.03", "least_change_taken_as_resolved": "0.65 eV"}}, "failed": {"barrier for electrons": "an error in a change of 1.63 eV, against a bar of 0.50 and 1.60 for predicting no change"}}, "known_limit": "Against 12 measured cases on GaN and SiC, ten of this method's conduction edges were within about 0.8 eV, as often high as low. MgO's was about 3 eV too low, and that of an oxide of Al and Ti 1.5 eV too high. So a change in the barrier for electrons between insulators was no better than predicting none.", "caveats": ["By our own rule, a cell is partly crystallised if its cations' strongest Bragg peak is over half a perfect crystal's. Glassy ones have 0.15 to 0.4 of it, and some lie between.", "The hybrid's gaps of these glasses can miss those of real films by about 2 eV either way. Silica's is 9.9 eV against a measured 8.9 (Afanas'ev and Stesmans, 2000), and MgO's barriers on GaN are 2.3 eV for holes and 0.1 for electrons, against a measured 1.2 and 2.8 (Supardan and colleagues, 2019)."], "quench_ps": 14.1, "partly_crystallised": false, "strongest_bragg_peak_of_the_cations": 0.454, "barriers_ev": {"electrons": 1.082, "holes": 1.599}, "r2scan_gap_at_one_k_point_ev": 2.164, "largest_force_left_ev_angstrom": 0.111, "structure_from_learned_potential": {"lattice_angstrom": [[9.228, 5.328, 0.0], [-9.228, 5.328, 0.0], [0.0, 0.0, 46.209]], "sites_fractional": [["Si", 0.0054, 0.5065, 0.594], ["Si", 0.1666, 0.8389, 0.5929], ["Si", 0.0031, 0.0043, 0.5925], ["Si", 0.1682, 0.3351, 0.5943], ["Si", 0.3381, 0.6716, 0.5936], ["Si", 0.339, 0.1733, 0.5952], ["Si", 0.5083, 0.5027, 0.5931], ["Si", 0.6707, 0.8363, 0.5928], ["Si", 0.5047, 0.0033, 0.5935], ["Si", 0.6698, 0.3315, 0.5912], ["Si", 0.8348, 0.6662, 0.5913], ["Si", 0.8389, 0.1694, 0.5932], ["C", 0.1709, 0.6725, 0.5797], ["C", 0.3364, 0.0048, 0.5809], ["C", 0.1707, 0.1704, 0.5802], ["C", 0.337, 0.5017, 0.5811], ["C", 0.5035, 0.8358, 0.5795], ["C", 0.5034, 0.335, 0.5791], ["C", 0.6699, 0.6694, 0.5791], ["C", 0.8367, 0.0025, 0.5791], ["C", 0.6711, 0.1664, 0.579], ["C", 0.8372, 0.5011, 0.579], ["C", 0.0003, 0.8359, 0.5791], ["C", 0.0045, 0.3385, 0.5803], ["Si", 0.1675, 0.6677, 0.5389], ["Si", 0.3339, 0.0011, 0.5392], ["Si", 0.1676, 0.1676, 0.539], ["Si", 0.3336, 0.5, 0.5392], ["Si", 0.5003, 0.8338, 0.5387], ["Si", 0.4999, 0.3332, 0.5385], ["Si", 0.6668, 0.667, 0.5383], ["Si", 0.8337, 0.0004, 0.5385], ["Si", 0.6674, 0.1661, 0.5384], ["Si", 0.8343, 0.5001, 0.5383], ["Si", 1.0, 0.8338, 0.5383], ["Si", 0.0009, 0.3344, 0.539], ["C", 0.1667, 0.5, 0.5251], ["C", 0.3333, 0.8333, 0.5251], ["C", 0.1667, 1.0, 0.5251], ["C", 0.3333, 0.3333, 0.5251], ["C", 0.5, 0.6667, 0.5251], ["C", 0.5, 0.1667, 0.5251], ["C", 0.6667, 0.5, 0.5251], ["C", 0.8333, 0.8333, 0.5251], ["C", 0.6667, 1.0, 0.5251], ["C", 0.8333, 0.3333, 0.5251], ["C", 0.0, 0.6667, 0.5251], ["C", 0.0, 0.1667, 0.5251], ["Si", 0.1667, 0.5, 0.4841], ["Si", 0.3333, 0.8333, 0.4841], ["Si", 0.1667, 1.0, 0.4841], ["Si", 0.3333, 0.3333, 0.4841], ["Si", 0.5, 0.6667, 0.4841], ["Si", 0.5, 0.1667, 0.4841], ["Si", 0.6667, 0.5, 0.4841], ["Si", 0.8333, 0.8333, 0.4841], ["Si", 0.6667, 1.0, 0.4841], ["Si", 0.8333, 0.3333, 0.4841], ["Si", 0.0, 0.6667, 0.4841], ["Si", 0.0, 0.1667, 0.4841], ["C", 0.1667, 0.6667, 0.4704], ["C", 0.3333, 0.0, 0.4704], ["C", 0.1667, 0.1667, 0.4704], ["C", 0.3333, 0.5, 0.4704], ["C", 0.5, 0.8333, 0.4704], ["C", 0.5, 0.3333, 0.4704], ["C", 0.6667, 0.6667, 0.4704], ["C", 0.8333, 0.0, 0.4704], ["C", 0.6667, 0.1667, 0.4704], ["C", 0.8333, 0.5, 0.4704], ["C", 0.0, 0.8333, 0.4704], ["C", 0.0, 0.3333, 0.4704], ["Si", 0.1667, 0.6667, 0.4296], ["Si", 0.3333, 0.0, 0.4296], ["Si", 0.1667, 0.1667, 0.4296], ["Si", 0.3333, 0.5, 0.4296], ["Si", 0.5, 0.8333, 0.4296], ["Si", 0.5, 0.3333, 0.4296], ["Si", 0.6667, 0.6667, 0.4296], ["Si", 0.8333, 0.0, 0.4296], ["Si", 0.6667, 0.1667, 0.4296], ["Si", 0.8333, 0.5, 0.4296], ["Si", 0.0, 0.8333, 0.4296], ["Si", 0.0, 0.3333, 0.4296], ["C", 1.0, 0.5, 0.4161], ["C", 0.1667, 0.8333, 0.4161], ["C", 0.0, 0.0, 0.4161], ["C", 0.1667, 0.3333, 0.4161], ["C", 0.3333, 0.6667, 0.4161], ["C", 0.3333, 0.1667, 0.4161], ["C", 0.5, 0.5, 0.4161], ["C", 0.6667, 0.8333, 0.4161], ["C", 0.5, 1.0, 0.4161], ["C", 0.6667, 0.3333, 0.4161], ["C", 0.8333, 0.6667, 0.4161], ["C", 0.8333, 0.1667, 0.4161], ["Si", 1.0, 0.5, 0.3751], ["Si", 0.1667, 0.8333, 0.3751], ["Si", 0.0, 0.0, 0.3751], ["Si", 0.1667, 0.3333, 0.3751], ["Si", 0.3333, 0.6667, 0.3751], ["Si", 0.3333, 0.1667, 0.3751], ["Si", 0.5, 0.5, 0.3751], ["Si", 0.6667, 0.8333, 0.3751], ["Si", 0.5, 1.0, 0.3751], ["Si", 0.6667, 0.3333, 0.3751], ["Si", 0.8333, 0.6667, 0.3751], ["Si", 0.8333, 0.1667, 0.3751], ["C", 0.1667, 0.6667, 0.3614], ["C", 0.3333, 0.0, 0.3614], ["C", 0.1667, 0.1667, 0.3614], ["C", 0.3333, 0.5, 0.3614], ["C", 0.5, 0.8333, 0.3614], ["C", 0.5, 0.3333, 0.3614], ["C", 0.6667, 0.6667, 0.3614], ["C", 0.8333, 0.0, 0.3614], ["C", 0.6667, 0.1667, 0.3614], ["C", 0.8333, 0.5, 0.3614], ["C", 0.0, 0.8333, 0.3614], ["C", 0.0, 0.3333, 0.3614], ["H", 0.1667, 0.6667, 0.3383], ["H", 0.3333, 0.0, 0.3383], ["H", 0.1667, 0.1667, 0.3383], ["H", 0.3333, 0.5, 0.3383], ["H", 0.5, 0.8333, 0.3383], ["H", 0.5, 0.3333, 0.3383], ["H", 0.6667, 0.6667, 0.3383], ["H", 0.8333, 0.0, 0.3383], ["H", 0.6667, 0.1667, 0.3383], ["H", 0.8333, 0.5, 0.3383], ["H", 0.0, 0.8333, 0.3383], ["H", 0.0, 0.3333, 0.3383], ["Si", 0.001, 0.5046, 0.9996], ["Si", 0.1614, 0.8324, 0.9997], ["Si", 0.9928, 0.9981, 0.9994], ["Si", 0.1649, 0.3363, 0.9991], ["Si", 0.3342, 0.6662, 0.9979], ["Si", 0.3315, 0.1671, 0.0074], ["Si", 0.4973, 0.5015, 0.9989], ["Si", 0.6631, 0.8378, 0.0008], ["Si", 0.5001, 0.0032, 0.0002], ["Si", 0.6669, 0.3344, 0.9989], ["Si", 0.8296, 0.669, 0.9987], ["Si", 0.8298, 0.1681, 0.9998], ["C", 0.1679, 0.6685, 0.0128], ["C", 0.3303, 0.9993, 0.0135], ["C", 0.1636, 0.1671, 0.0125], ["C", 0.3319, 0.4996, 0.0131], ["C", 0.4953, 0.8343, 0.0135], ["C", 0.5001, 0.3351, 0.0131], ["C", 0.6635, 0.6673, 0.0131], ["C", 0.8317, 0.0037, 0.0142], ["C", 0.6658, 0.1697, 0.0139], ["C", 0.8321, 0.5025, 0.0124], ["C", 0.996, 0.8334, 0.0135], ["C", 0.9985, 0.3353, 0.013], ["Si", 0.1669, 0.6666, 0.054], ["Si", 0.3327, 0.999, 0.0552], ["Si", 0.1654, 0.1668, 0.0549], ["Si", 0.3332, 0.5006, 0.0541], ["Si", 0.499, 0.8331, 0.0543], ["Si", 0.5008, 0.3343, 0.055], ["Si", 0.6663, 0.6669, 0.0541], ["Si", 0.8328, 0.0006, 0.0546], ["Si", 0.6673, 0.1674, 0.0545], ["Si", 0.8335, 0.5006, 0.0539], ["Si", 0.9984, 0.8325, 0.0542], ["Si", 0.9997, 0.3341, 0.0541], ["C", 0.1667, 0.5, 0.068], ["C", 0.3333, 0.8333, 0.068], ["C", 0.1667, 1.0, 0.068], ["C", 0.3333, 0.3333, 0.068], ["C", 0.5, 0.6667, 0.068], ["C", 0.5, 0.1667, 0.068], ["C", 0.6667, 0.5, 0.068], ["C", 0.8333, 0.8333, 0.068], ["C", 0.6667, 1.0, 0.068], ["C", 0.8333, 0.3333, 0.068], ["C", 0.0, 0.6667, 0.068], ["C", 0.0, 0.1667, 0.068], ["Si", 0.1667, 0.5, 0.109], ["Si", 0.3333, 0.8333, 0.109], ["Si", 0.1667, 1.0, 0.109], ["Si", 0.3333, 0.3333, 0.109], ["Si", 0.5, 0.6667, 0.109], ["Si", 0.5, 0.1667, 0.109], ["Si", 0.6667, 0.5, 0.109], ["Si", 0.8333, 0.8333, 0.109], ["Si", 0.6667, 1.0, 0.109], ["Si", 0.8333, 0.3333, 0.109], ["Si", 0.0, 0.6667, 0.109], ["Si", 0.0, 0.1667, 0.109], ["C", 0.1667, 0.6667, 0.1226], ["C", 0.3333, 0.0, 0.1226], ["C", 0.1667, 0.1667, 0.1226], ["C", 0.3333, 0.5, 0.1226], ["C", 0.5, 0.8333, 0.1226], ["C", 0.5, 0.3333, 0.1226], ["C", 0.6667, 0.6667, 0.1226], ["C", 0.8333, 0.0, 0.1226], ["C", 0.6667, 0.1667, 0.1226], ["C", 0.8333, 0.5, 0.1226], ["C", 0.0, 0.8333, 0.1226], ["C", 0.0, 0.3333, 0.1226], ["Si", 0.1667, 0.6667, 0.1635], ["Si", 0.3333, 0.0, 0.1635], ["Si", 0.1667, 0.1667, 0.1635], ["Si", 0.3333, 0.5, 0.1635], ["Si", 0.5, 0.8333, 0.1635], ["Si", 0.5, 0.3333, 0.1635], ["Si", 0.6667, 0.6667, 0.1635], ["Si", 0.8333, 0.0, 0.1635], ["Si", 0.6667, 0.1667, 0.1635], ["Si", 0.8333, 0.5, 0.1635], ["Si", 0.0, 0.8333, 0.1635], ["Si", 0.0, 0.3333, 0.1635], ["C", 1.0, 0.5, 0.177], ["C", 0.1667, 0.8333, 0.177], ["C", 0.0, 0.0, 0.177], ["C", 0.1667, 0.3333, 0.177], ["C", 0.3333, 0.6667, 0.177], ["C", 0.3333, 0.1667, 0.177], ["C", 0.5, 0.5, 0.177], ["C", 0.6667, 0.8333, 0.177], ["C", 0.5, 1.0, 0.177], ["C", 0.6667, 0.3333, 0.177], ["C", 0.8333, 0.6667, 0.177], ["C", 0.8333, 0.1667, 0.177], ["Si", 1.0, 0.5, 0.218], ["Si", 0.1667, 0.8333, 0.218], ["Si", 0.0, 0.0, 0.218], ["Si", 0.1667, 0.3333, 0.218], ["Si", 0.3333, 0.6667, 0.218], ["Si", 0.3333, 0.1667, 0.218], ["Si", 0.5, 0.5, 0.218], ["Si", 0.6667, 0.8333, 0.218], ["Si", 0.5, 1.0, 0.218], ["Si", 0.6667, 0.3333, 0.218], ["Si", 0.8333, 0.6667, 0.218], ["Si", 0.8333, 0.1667, 0.218], ["C", 0.1667, 0.6667, 0.2316], ["C", 0.3333, 0.0, 0.2316], ["C", 0.1667, 0.1667, 0.2316], ["C", 0.3333, 0.5, 0.2316], ["C", 0.5, 0.8333, 0.2316], ["C", 0.5, 0.3333, 0.2316], ["C", 0.6667, 0.6667, 0.2316], ["C", 0.8333, 0.0, 0.2316], ["C", 0.6667, 0.1667, 0.2316], ["C", 0.8333, 0.5, 0.2316], ["C", 0.0, 0.8333, 0.2316], ["C", 0.0, 0.3333, 0.2316], ["H", 0.1667, 0.6667, 0.2548], ["H", 0.3333, 0.0, 0.2548], ["H", 0.1667, 0.1667, 0.2548], ["H", 0.3333, 0.5, 0.2548], ["H", 0.5, 0.8333, 0.2548], ["H", 0.5, 0.3333, 0.2548], ["H", 0.6667, 0.6667, 0.2548], ["H", 0.8333, 0.0, 0.2548], ["H", 0.6667, 0.1667, 0.2548], ["H", 0.8333, 0.5, 0.2548], ["H", 0.0, 0.8333, 0.2548], ["H", 0.0, 0.3333, 0.2548], ["O", 0.3047, 0.0216, 0.7273], ["Zr", 0.9503, 0.8269, 0.6562], ["Zr", 0.0032, 0.3511, 0.9388], ["Zr", 0.0096, 0.6881, 0.8243], ["Zr", 0.5854, 0.5561, 0.7137], ["Ca", 0.9325, 0.926, 0.8717], ["O", 0.7486, 0.5505, 0.7373], ["Ca", 0.186, 0.5797, 0.8704], ["O", 0.1539, 0.8297, 0.965], ["O", 0.1588, 0.5977, 0.6912], ["O", 0.4085, 0.6737, 0.8936], ["Zr", 0.1798, 0.6912, 0.6534], ["Zr", 0.637, 0.1501, 0.9346], ["O", 0.7898, 0.9695, 0.9046], ["O", 0.5997, 0.1659, 0.7162], ["O", 0.8561, 0.1677, 0.6282], ["O", 0.4832, 0.914, 0.855], ["O", 0.31, 0.9975, 0.7829], ["O", 0.8308, 0.6584, 0.6274], ["O", 0.9778, 0.9939, 0.9648], ["Zr", 0.2187, 0.3132, 0.7227], ["O", 0.5832, 0.2775, 0.911], ["O", 0.3091, 0.6529, 0.7937], ["O", 0.3857, 0.7966, 0.7429], ["O", 0.6661, 0.8507, 0.9663], ["O", 0.3791, 0.5054, 0.6902], ["O", 0.8317, 0.4278, 0.684], ["O", 0.9685, 0.8431, 0.9134], ["O", 0.8885, 0.7304, 0.8506], ["O", 0.3462, 0.1937, 0.6305], ["Ca", 0.7979, 0.7204, 0.7732], ["O", 0.3379, 0.6798, 0.6292], ["O", 0.7978, 0.0895, 0.7381], ["Ca", 0.4852, 0.065, 0.8199], ["O", 0.8245, 0.6711, 0.9627], ["O", 0.0195, 0.527, 0.6292], ["Ca", 0.4704, 0.3822, 0.7874], ["O", 0.7628, 0.549, 0.8081], ["O", 0.5236, 0.5006, 0.6286], ["O", 0.1641, 0.1674, 0.7529], ["O", 0.825, 0.1805, 0.9639], ["O", 0.0191, 0.5442, 0.7948], ["O", 0.5154, 0.9853, 0.9078], ["Zr", 0.7141, 0.4713, 0.6561], ["O", 0.1644, 0.4455, 0.9113], ["Zr", 0.5894, 0.8564, 0.8838], ["Zr", 0.785, 0.9234, 0.7176], ["O", 0.4222, 0.397, 0.9095], ["O", 0.1979, 0.7884, 0.8467], ["Zr", 0.4754, 0.0535, 0.7532], ["O", 0.5884, 0.7812, 0.691], ["O", 0.0221, 0.2739, 0.6967], ["O", 0.7599, 0.077, 0.6797], ["O", 0.9215, 0.9645, 0.6811], ["O", 0.6658, 0.5002, 0.8783], ["O", 0.4618, 0.4088, 0.8374], ["Zr", 0.7867, 0.3895, 0.8791], ["O", 0.3866, 0.8491, 0.6768], ["O", 0.9258, 0.8856, 0.7382], ["Zr", 0.3789, 0.5476, 0.9287], ["O", 0.5032, 0.0232, 0.9659], ["O", 0.2226, 0.2069, 0.6836], ["Zr", 0.1586, 0.6085, 0.7629], ["O", 0.6207, 0.7334, 0.7422], ["Zr", 0.9342, 0.6083, 0.7129], ["Zr", 0.9815, 0.1578, 0.66], ["Zr", 0.1397, 0.96, 0.7574], ["Ca", 0.4002, 0.103, 0.6847], ["Zr", 0.3259, 0.9159, 0.8803], ["O", 0.1552, 0.3335, 0.9638], ["O", 0.9338, 0.4363, 0.7373], ["Zr", 0.4618, 0.3017, 0.8731], ["O", 0.3048, 0.0862, 0.8711], ["O", 0.1669, 0.3258, 0.631], ["Zr", 0.3521, 0.3637, 0.6556], ["O", 0.6135, 0.2524, 0.8539], ["O", 0.516, 0.0075, 0.6286], ["O", 0.6292, 0.6713, 0.9209], ["O", 0.1457, 0.8397, 0.6286], ["O", 0.0851, 0.7334, 0.743], ["O", 0.6603, 0.3357, 0.9635], ["O", 0.021, 0.834, 0.7938], ["Zr", 0.3636, 0.6857, 0.7061], ["O", 0.8494, 0.5268, 0.9168], ["O", 0.5914, 0.6604, 0.8002], ["Zr", 0.8109, 0.8592, 0.9375], ["Zr", 0.6411, 0.4854, 0.9298], ["O", 0.1811, 0.7453, 0.9045], ["Zr", 0.5044, 0.7657, 0.7788], ["Zr", 0.6695, 0.6127, 0.8396], ["O", 0.6739, 0.3278, 0.6262], ["Zr", 0.0253, 0.7122, 0.9319], ["O", 0.534, 0.3801, 0.6802], ["O", 0.4358, 0.4073, 0.7387], ["O", 0.6739, 0.8396, 0.6282], ["O", 0.6912, 0.8056, 0.8541], ["O", 0.5635, 0.2337, 0.7786], ["O", 0.4951, 0.4889, 0.9636], ["Ca", 0.7951, 0.3994, 0.7787], ["O", 0.0052, 0.0062, 0.6284], ["O", 0.9573, 0.4966, 0.8549], ["O", 0.0068, 0.5107, 0.9634], ["O", 0.7822, 0.6582, 0.6841], ["Zr", 0.5908, 0.9168, 0.6575], ["O", 0.835, 0.2669, 0.9093], ["O", 0.0624, 0.7684, 0.6804], ["Zr", 0.8171, 0.2511, 0.7113], ["O", 0.2351, 0.5031, 0.7381], ["O", 0.5652, 0.9697, 0.785], ["O", 0.342, 0.6501, 0.9629]]}, "structure_after_r2scan": {"lattice_angstrom": [[9.228, 5.328, 0.0], [-9.228, 5.328, 0.0], [0.0, 0.0, 46.209]], "sites_fractional": [["Si", 0.0039, 0.504, 0.5941], ["Si", 0.1663, 0.836, 0.5932], ["Si", 0.0021, 0.001, 0.5924], ["Si", 0.168, 0.3322, 0.5946], ["Si", 0.3374, 0.669, 0.5933], ["Si", 0.3383, 0.1701, 0.5945], ["Si", 0.5063, 0.5004, 0.593], ["Si", 0.6695, 0.8341, 0.5925], ["Si", 0.5035, 0.0013, 0.5935], ["Si", 0.6684, 0.3294, 0.591], ["Si", 0.8331, 0.6636, 0.5915], ["Si", 0.8381, 0.1672, 0.593], ["C", 0.1699, 0.6699, 0.5799], ["C", 0.3353, 0.0019, 0.5807], ["C", 0.1696, 0.1677, 0.5802], ["C", 0.3357, 0.4994, 0.581], ["C", 0.5025, 0.8341, 0.5794], ["C", 0.5026, 0.3333, 0.5789], ["C", 0.6688, 0.6673, 0.5792], ["C", 0.8362, 0.0004, 0.5791], ["C", 0.6702, 0.1645, 0.579], ["C", 0.8361, 0.4993, 0.5791], ["C", 0.9997, 0.8331, 0.5794], ["C", 0.0042, 0.3366, 0.5806], ["Si", 0.1672, 0.6673, 0.5389], ["Si", 0.3337, 0.0004, 0.5392], ["Si", 0.1673, 0.1671, 0.539], ["Si", 0.3333, 0.4994, 0.5392], ["Si", 0.5002, 0.8336, 0.5387], ["Si", 0.4999, 0.333, 0.5385], ["Si", 0.6667, 0.6666, 0.5384], ["Si", 0.8337, 0.0, 0.5385], ["Si", 0.6672, 0.1657, 0.5384], ["Si", 0.8341, 0.4999, 0.5384], ["Si", 0.9998, 0.8333, 0.5384], ["Si", 0.001, 0.3342, 0.5391], ["C", 0.1667, 0.5, 0.5251], ["C", 0.3333, 0.8333, 0.5251], ["C", 0.1667, 1.0, 0.5251], ["C", 0.3333, 0.3333, 0.5251], ["C", 0.5, 0.6667, 0.5251], ["C", 0.5, 0.1667, 0.5251], ["C", 0.6667, 0.5, 0.5251], ["C", 0.8333, 0.8333, 0.5251], ["C", 0.6667, 1.0, 0.5251], ["C", 0.8333, 0.3333, 0.5251], ["C", 0.0, 0.6667, 0.5251], ["C", 0.0, 0.1667, 0.5251], ["Si", 0.1667, 0.5, 0.4841], ["Si", 0.3333, 0.8333, 0.4841], ["Si", 0.1667, 1.0, 0.4841], ["Si", 0.3333, 0.3333, 0.4841], ["Si", 0.5, 0.6667, 0.4841], ["Si", 0.5, 0.1667, 0.4841], ["Si", 0.6667, 0.5, 0.4841], ["Si", 0.8333, 0.8333, 0.4841], ["Si", 0.6667, 1.0, 0.4841], ["Si", 0.8333, 0.3333, 0.4841], ["Si", 0.0, 0.6667, 0.4841], ["Si", 0.0, 0.1667, 0.4841], ["C", 0.1667, 0.6667, 0.4704], ["C", 0.3333, 0.0, 0.4704], ["C", 0.1667, 0.1667, 0.4704], ["C", 0.3333, 0.5, 0.4704], ["C", 0.5, 0.8333, 0.4704], ["C", 0.5, 0.3333, 0.4704], ["C", 0.6667, 0.6667, 0.4704], ["C", 0.8333, 0.0, 0.4704], ["C", 0.6667, 0.1667, 0.4704], ["C", 0.8333, 0.5, 0.4704], ["C", 0.0, 0.8333, 0.4704], ["C", 0.0, 0.3333, 0.4704], ["Si", 0.1667, 0.6667, 0.4296], ["Si", 0.3333, 0.0, 0.4296], ["Si", 0.1667, 0.1667, 0.4296], ["Si", 0.3333, 0.5, 0.4296], ["Si", 0.5, 0.8333, 0.4296], ["Si", 0.5, 0.3333, 0.4296], ["Si", 0.6667, 0.6667, 0.4296], ["Si", 0.8333, 0.0, 0.4296], ["Si", 0.6667, 0.1667, 0.4296], ["Si", 0.8333, 0.5, 0.4296], ["Si", 0.0, 0.8333, 0.4296], ["Si", 0.0, 0.3333, 0.4296], ["C", 1.0, 0.5, 0.4161], ["C", 0.1667, 0.8333, 0.4161], ["C", 0.0, 0.0, 0.4161], ["C", 0.1667, 0.3333, 0.4161], ["C", 0.3333, 0.6667, 0.4161], ["C", 0.3333, 0.1667, 0.4161], ["C", 0.5, 0.5, 0.4161], ["C", 0.6667, 0.8333, 0.4161], ["C", 0.5, 1.0, 0.4161], ["C", 0.6667, 0.3333, 0.4161], ["C", 0.8333, 0.6667, 0.4161], ["C", 0.8333, 0.1667, 0.4161], ["Si", 1.0, 0.5, 0.3751], ["Si", 0.1667, 0.8333, 0.3751], ["Si", 0.0, 0.0, 0.3751], ["Si", 0.1667, 0.3333, 0.3751], ["Si", 0.3333, 0.6667, 0.3751], ["Si", 0.3333, 0.1667, 0.3751], ["Si", 0.5, 0.5, 0.3751], ["Si", 0.6667, 0.8333, 0.3751], ["Si", 0.5, 1.0, 0.3751], ["Si", 0.6667, 0.3333, 0.3751], ["Si", 0.8333, 0.6667, 0.3751], ["Si", 0.8333, 0.1667, 0.3751], ["C", 0.1667, 0.6667, 0.3614], ["C", 0.3333, 0.0, 0.3614], ["C", 0.1667, 0.1667, 0.3614], ["C", 0.3333, 0.5, 0.3614], ["C", 0.5, 0.8333, 0.3614], ["C", 0.5, 0.3333, 0.3614], ["C", 0.6667, 0.6667, 0.3614], ["C", 0.8333, 0.0, 0.3614], ["C", 0.6667, 0.1667, 0.3614], ["C", 0.8333, 0.5, 0.3614], ["C", 0.0, 0.8333, 0.3614], ["C", 0.0, 0.3333, 0.3614], ["H", 0.1667, 0.6667, 0.3383], ["H", 0.3333, 0.0, 0.3383], ["H", 0.1667, 0.1667, 0.3383], ["H", 0.3333, 0.5, 0.3383], ["H", 0.5, 0.8333, 0.3383], ["H", 0.5, 0.3333, 0.3383], ["H", 0.6667, 0.6667, 0.3383], ["H", 0.8333, 0.0, 0.3383], ["H", 0.6667, 0.1667, 0.3383], ["H", 0.8333, 0.5, 0.3383], ["H", 0.0, 0.8333, 0.3383], ["H", 0.0, 0.3333, 0.3383], ["Si", 0.0001, 0.5025, 0.9995], ["Si", 0.1607, 0.8305, 0.9996], ["Si", 0.9926, 0.9963, 0.9995], ["Si", 0.1652, 0.3346, 0.9993], ["Si", 0.3336, 0.6642, 0.9979], ["Si", 0.331, 0.1654, 0.0071], ["Si", 0.4965, 0.4989, 0.9991], ["Si", 0.6625, 0.8355, 0.0008], ["Si", 0.4986, 0.0011, 0.0004], ["Si", 0.6655, 0.3319, 0.9989], ["Si", 0.8291, 0.6666, 0.999], ["Si", 0.8286, 0.1653, 0.0001], ["C", 0.1673, 0.6667, 0.0128], ["C", 0.3291, 0.9976, 0.0137], ["C", 0.163, 0.1655, 0.0127], ["C", 0.3316, 0.4981, 0.0133], ["C", 0.495, 0.8326, 0.0135], ["C", 0.4993, 0.3332, 0.0134], ["C", 0.6629, 0.6655, 0.0131], ["C", 0.831, 0.0014, 0.0143], ["C", 0.6648, 0.1675, 0.014], ["C", 0.8314, 0.5003, 0.0125], ["C", 0.9958, 0.8319, 0.0135], ["C", 0.998, 0.3335, 0.013], ["Si", 0.1668, 0.6663, 0.0538], ["Si", 0.3324, 0.9988, 0.0551], ["Si", 0.1654, 0.1664, 0.0549], ["Si", 0.3331, 0.5003, 0.054], ["Si", 0.4989, 0.8328, 0.0541], ["Si", 0.5006, 0.3338, 0.055], ["Si", 0.666, 0.6666, 0.054], ["Si", 0.8326, 0.0001, 0.0545], ["Si", 0.6671, 0.1669, 0.0544], ["Si", 0.8334, 0.5001, 0.0538], ["Si", 0.9983, 0.8322, 0.0541], ["Si", 0.9997, 0.3338, 0.054], ["C", 0.1667, 0.5, 0.068], ["C", 0.3333, 0.8333, 0.068], ["C", 0.1667, 1.0, 0.068], ["C", 0.3333, 0.3333, 0.068], ["C", 0.5, 0.6667, 0.068], ["C", 0.5, 0.1667, 0.068], ["C", 0.6667, 0.5, 0.068], ["C", 0.8333, 0.8333, 0.068], ["C", 0.6667, 1.0, 0.068], ["C", 0.8333, 0.3333, 0.068], ["C", 0.0, 0.6667, 0.068], ["C", 0.0, 0.1667, 0.068], ["Si", 0.1667, 0.5, 0.109], ["Si", 0.3333, 0.8333, 0.109], ["Si", 0.1667, 1.0, 0.109], ["Si", 0.3333, 0.3333, 0.109], ["Si", 0.5, 0.6667, 0.109], ["Si", 0.5, 0.1667, 0.109], ["Si", 0.6667, 0.5, 0.109], ["Si", 0.8333, 0.8333, 0.109], ["Si", 0.6667, 1.0, 0.109], ["Si", 0.8333, 0.3333, 0.109], ["Si", 0.0, 0.6667, 0.109], ["Si", 0.0, 0.1667, 0.109], ["C", 0.1667, 0.6667, 0.1226], ["C", 0.3333, 0.0, 0.1226], ["C", 0.1667, 0.1667, 0.1226], ["C", 0.3333, 0.5, 0.1226], ["C", 0.5, 0.8333, 0.1226], ["C", 0.5, 0.3333, 0.1226], ["C", 0.6667, 0.6667, 0.1226], ["C", 0.8333, 0.0, 0.1226], ["C", 0.6667, 0.1667, 0.1226], ["C", 0.8333, 0.5, 0.1226], ["C", 0.0, 0.8333, 0.1226], ["C", 0.0, 0.3333, 0.1226], ["Si", 0.1667, 0.6667, 0.1635], ["Si", 0.3333, 0.0, 0.1635], ["Si", 0.1667, 0.1667, 0.1635], ["Si", 0.3333, 0.5, 0.1635], ["Si", 0.5, 0.8333, 0.1635], ["Si", 0.5, 0.3333, 0.1635], ["Si", 0.6667, 0.6667, 0.1635], ["Si", 0.8333, 0.0, 0.1635], ["Si", 0.6667, 0.1667, 0.1635], ["Si", 0.8333, 0.5, 0.1635], ["Si", 0.0, 0.8333, 0.1635], ["Si", 0.0, 0.3333, 0.1635], ["C", 1.0, 0.5, 0.177], ["C", 0.1667, 0.8333, 0.177], ["C", 0.0, 0.0, 0.177], ["C", 0.1667, 0.3333, 0.177], ["C", 0.3333, 0.6667, 0.177], ["C", 0.3333, 0.1667, 0.177], ["C", 0.5, 0.5, 0.177], ["C", 0.6667, 0.8333, 0.177], ["C", 0.5, 1.0, 0.177], ["C", 0.6667, 0.3333, 0.177], ["C", 0.8333, 0.6667, 0.177], ["C", 0.8333, 0.1667, 0.177], ["Si", 1.0, 0.5, 0.218], ["Si", 0.1667, 0.8333, 0.218], ["Si", 0.0, 0.0, 0.218], ["Si", 0.1667, 0.3333, 0.218], ["Si", 0.3333, 0.6667, 0.218], ["Si", 0.3333, 0.1667, 0.218], ["Si", 0.5, 0.5, 0.218], ["Si", 0.6667, 0.8333, 0.218], ["Si", 0.5, 1.0, 0.218], ["Si", 0.6667, 0.3333, 0.218], ["Si", 0.8333, 0.6667, 0.218], ["Si", 0.8333, 0.1667, 0.218], ["C", 0.1667, 0.6667, 0.2316], ["C", 0.3333, 0.0, 0.2316], ["C", 0.1667, 0.1667, 0.2316], ["C", 0.3333, 0.5, 0.2316], ["C", 0.5, 0.8333, 0.2316], ["C", 0.5, 0.3333, 0.2316], ["C", 0.6667, 0.6667, 0.2316], ["C", 0.8333, 0.0, 0.2316], ["C", 0.6667, 0.1667, 0.2316], ["C", 0.8333, 0.5, 0.2316], ["C", 0.0, 0.8333, 0.2316], ["C", 0.0, 0.3333, 0.2316], ["H", 0.1667, 0.6667, 0.2548], ["H", 0.3333, 0.0, 0.2548], ["H", 0.1667, 0.1667, 0.2548], ["H", 0.3333, 0.5, 0.2548], ["H", 0.5, 0.8333, 0.2548], ["H", 0.5, 0.3333, 0.2548], ["H", 0.6667, 0.6667, 0.2548], ["H", 0.8333, 0.0, 0.2548], ["H", 0.6667, 0.1667, 0.2548], ["H", 0.8333, 0.5, 0.2548], ["H", 0.0, 0.8333, 0.2548], ["H", 0.0, 0.3333, 0.2548], ["O", 0.3042, 0.9983, 0.728], ["Zr", 0.9566, 0.8193, 0.6562], ["Zr", 0.9985, 0.3422, 0.9394], ["Zr", 0.0081, 0.6707, 0.8246], ["Zr", 0.5864, 0.5217, 0.7156], ["Ca", 0.9252, 0.9084, 0.8721], ["O", 0.7578, 0.5321, 0.7382], ["Ca", 0.1837, 0.5646, 0.8706], ["O", 0.1528, 0.8268, 0.965], ["O", 0.1614, 0.5839, 0.6911], ["O", 0.3984, 0.659, 0.8954], ["Zr", 0.1828, 0.6841, 0.6539], ["Zr", 0.6326, 0.1396, 0.9346], ["O", 0.7899, 0.9608, 0.9053], ["O", 0.6012, 0.1484, 0.7173], ["O", 0.8542, 0.1637, 0.6281], ["O", 0.4855, 0.8963, 0.8561], ["O", 0.3178, 0.0172, 0.7839], ["O", 0.8296, 0.6547, 0.6278], ["O", 0.9783, 0.9926, 0.9649], ["Zr", 0.2198, 0.2941, 0.7225], ["O", 0.5795, 0.2672, 0.9111], ["O", 0.3091, 0.6215, 0.7928], ["O", 0.3823, 0.7766, 0.7427], ["O", 0.6652, 0.8466, 0.9663], ["O", 0.3867, 0.4897, 0.6916], ["O", 0.8358, 0.411, 0.6846], ["O", 0.9674, 0.834, 0.914], ["O", 0.8887, 0.7183, 0.8501], ["O", 0.3454, 0.1868, 0.6299], ["Ca", 0.8001, 0.7071, 0.7734], ["O", 0.3379, 0.6762, 0.6289], ["O", 0.7956, 0.0646, 0.7374], ["Ca", 0.5037, 0.0546, 0.8211], ["O", 0.8245, 0.6673, 0.963], ["O", 0.0145, 0.5237, 0.6295], ["Ca", 0.4007, 0.2738, 0.7857], ["O", 0.7732, 0.5427, 0.8082], ["O", 0.5169, 0.4957, 0.6285], ["O", 0.1705, 0.1551, 0.7551], ["O", 0.8227, 0.1748, 0.9642], ["O", 0.0199, 0.5271, 0.7948], ["O", 0.514, 0.9727, 0.9086], ["Zr", 0.7269, 0.4631, 0.6564], ["O", 0.1571, 0.4294, 0.9113], ["Zr", 0.5865, 0.8361, 0.8861], ["Zr", 0.7828, 0.9011, 0.7163], ["O", 0.4191, 0.3869, 0.9094], ["O", 0.1985, 0.7708, 0.8467], ["Zr", 0.478, 0.0348, 0.7535], ["O", 0.5886, 0.7799, 0.6902], ["O", 0.0259, 0.2553, 0.6971], ["O", 0.7631, 0.0707, 0.6789], ["O", 0.9232, 0.9542, 0.6808], ["O", 0.6614, 0.487, 0.8781], ["O", 0.4609, 0.3872, 0.8357], ["Zr", 0.7856, 0.3804, 0.8796], ["O", 0.3848, 0.8373, 0.677], ["O", 0.9277, 0.8698, 0.7377], ["Zr", 0.3688, 0.531, 0.93], ["O", 0.4981, 0.0186, 0.966], ["O", 0.2346, 0.1931, 0.6845], ["Zr", 0.1565, 0.5828, 0.7626], ["O", 0.6149, 0.7037, 0.7407], ["Zr", 0.9436, 0.5951, 0.7128], ["Zr", 0.9789, 0.1477, 0.6588], ["Zr", 0.1383, 0.9418, 0.7574], ["Ca", 0.3963, 0.0854, 0.6852], ["Zr", 0.3261, 0.9, 0.8804], ["O", 0.1587, 0.3336, 0.9639], ["O", 0.9425, 0.4194, 0.7374], ["Zr", 0.4604, 0.289, 0.8731], ["O", 0.3096, 0.0725, 0.8709], ["O", 0.1685, 0.3196, 0.6315], ["Zr", 0.357, 0.3521, 0.6554], ["O", 0.6161, 0.2402, 0.8547], ["O", 0.5112, 0.0025, 0.6288], ["O", 0.6277, 0.665, 0.921], ["O", 0.1467, 0.834, 0.6291], ["O", 0.0878, 0.7149, 0.7437], ["O", 0.6576, 0.3308, 0.9635], ["O", 0.028, 0.8196, 0.7931], ["Zr", 0.3693, 0.6709, 0.706], ["O", 0.845, 0.5188, 0.917], ["O", 0.6176, 0.6811, 0.802], ["Zr", 0.8118, 0.8519, 0.9383], ["Zr", 0.6358, 0.4756, 0.9296], ["O", 0.177, 0.7331, 0.9048], ["Zr", 0.5031, 0.7426, 0.7783], ["Zr", 0.668, 0.5958, 0.8384], ["O", 0.6712, 0.3223, 0.6259], ["Zr", 0.0239, 0.703, 0.9325], ["O", 0.5425, 0.3676, 0.6796], ["O", 0.4366, 0.3715, 0.7393], ["O", 0.6716, 0.8361, 0.6279], ["O", 0.6845, 0.78, 0.8572], ["O", 0.5762, 0.213, 0.7787], ["O", 0.4924, 0.4821, 0.9639], ["Ca", 0.7937, 0.3966, 0.7769], ["O", 0.0026, 0.9986, 0.6285], ["O", 0.9563, 0.484, 0.8552], ["O", 0.0051, 0.5059, 0.9633], ["O", 0.7898, 0.6454, 0.6851], ["Zr", 0.5887, 0.9116, 0.6569], ["O", 0.8322, 0.2586, 0.9097], ["O", 0.0676, 0.7594, 0.6811], ["Zr", 0.8197, 0.2326, 0.7119], ["O", 0.2414, 0.4836, 0.7378], ["O", 0.5559, 0.9447, 0.7851], ["O", 0.34, 0.6454, 0.9631]]}, "definitions": "The barrier for holes is the channel's valence edge less the insulator's, and that for electrons is the insulator's conduction edge less the channel's. By our own rule, the glass's valence edge passes over one filled level for every 20 anions, which in oxides usually puts it 0.2 to 0.7 eV under the highest, and with nitrogen can put it further. Its conduction edge passes over up to as many empty levels that are spread over fewer than ten atoms.", "run_times": ["r²SCAN and HSE06 on the channel's crystal (8 atoms): 8 s on 16 vCPUs (Intel Xeon).", "melt, quench and vibrations of the glass with PET-MAD, 6 runs (98 atoms): 1,842 to 2,009 s each on 4 vCPUs (AMD EPYC).", "r²SCAN relaxation of the glass in the DFT code, 6 runs (98 atoms): 168 to 707 s each on 16 vCPUs (AMD EPYC, Intel Xeon).", "levels of the glass in the DFT code, once with HSE06 and twice with dielectric-dependent PBE0, 6 runs (98 atoms): 200 to 255 s each on 16 vCPUs (AMD EPYC).", "melt and quench of the insulator on the channel with PET-MAD, 10 runs (278 atoms): 494 to 1,716 s each on 16 vCPUs (AMD EPYC, Intel Xeon).", "r²SCAN relaxation of the stack in the DFT code, 10 runs (374 atoms): 199 to 509 s each on 16 vCPUs (Intel Xeon)."]}